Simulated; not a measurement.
{"series": "The Σ57 (227)[1-10] symmetric tilt boundary in bcc crystals", "what_changes": "the crystal", "about": "These values are gathered from the members' own records, and the series may have further members that aren't given here. A pair of members is compared in the methods that have both. The methods disagree on it if two put it in opposite orders, each by more than any stated margin, and it's otherwise too close to tell if one is within that margin. Signs are counted likewise. A percentage is null where the mean size is within the margin. Agreement between methods doesn't show that they're right.", "quantities": [{"quantity": "the boundary's energy, in J/m²", "methods_and_checks": ["DFT at 0 K in the DFT code, on the lowest form that a search with potentials found, but for any that was set aside. r²SCAN relaxed it, and PBEsol and RPBE are single points, scaled to their own bulk volumes. The parted faces keep the boundary's repeat, with no larger reconstruction, and may keep part of the boundary. This sort missed its lab check, of clean boundaries in metals. The median of three of our higher-energy boundaries stood for a polycrystal. The energies were measured hot, and ours are at 0 K. Works of separation are unchecked."], "members": [{"member": "Mo", "note": "With all its atoms free, the cleaved cell's thin grains or its second boundary changed, and r²SCAN's work of separation was 4.48 J/m². So the half of it around that boundary was held, which can leave the work a few per cent high.", "r²SCAN": 2.21, "PBEsol": 2.158, "RPBE": 1.964}, {"member": "W", "r²SCAN": 2.789, "PBEsol": 2.675, "RPBE": 2.468}], "agreement": {"margin": 0.02, "all methods": {"on_each_member's_sign": {"agree": 2, "disagree": 0}, "on_each_pair's_order": {"agree": 1, "disagree": 0}}, "PBEsol against r²SCAN": {"on_each_member's_sign": {"agree": 2, "disagree": 0}, "on_each_pair's_order": {"agree": 1, "disagree": 0}, "mean_difference": -0.083, "mean_absolute_difference_as_percent_of_the_mean_size": 3.3, "mean_absolute_difference_in_changes_between_members_as_percent_of_their_mean_size": 10.7}, "RPBE against r²SCAN": {"on_each_member's_sign": {"agree": 2, "disagree": 0}, "on_each_pair's_order": {"agree": 1, "disagree": 0}, "mean_difference": -0.284, "mean_absolute_difference_as_percent_of_the_mean_size": 11.3, "mean_absolute_difference_in_changes_between_members_as_percent_of_their_mean_size": 13.0}}}, {"quantity": "the work of separation, in J/m²", "methods_and_checks": ["DFT at 0 K in the DFT code, on the lowest form that a search with potentials found, but for any that was set aside. r²SCAN relaxed it, and PBEsol and RPBE are single points, scaled to their own bulk volumes. The parted faces keep the boundary's repeat, with no larger reconstruction, and may keep part of the boundary. This sort missed its lab check, of clean boundaries in metals. The median of three of our higher-energy boundaries stood for a polycrystal. The energies were measured hot, and ours are at 0 K. Works of separation are unchecked."], "members": [{"member": "Mo", "note": "With all its atoms free, the cleaved cell's thin grains or its second boundary changed, and r²SCAN's work of separation was 4.48 J/m². So the half of it around that boundary was held, which can leave the work a few per cent high.", "r²SCAN": 4.49, "PBEsol": 4.79, "RPBE": 3.87}, {"member": "W", "r²SCAN": 5.28, "PBEsol": 5.48, "RPBE": 4.6}], "agreement": {"margin": 0.04, "all methods": {"on_each_member's_sign": {"agree": 2, "disagree": 0}, "on_each_pair's_order": {"agree": 1, "disagree": 0}}, "PBEsol against r²SCAN": {"on_each_member's_sign": {"agree": 2, "disagree": 0}, "on_each_pair's_order": {"agree": 1, "disagree": 0}, "mean_difference": 0.25, "mean_absolute_difference_as_percent_of_the_mean_size": 5.1, "mean_absolute_difference_in_changes_between_members_as_percent_of_their_mean_size": 12.7}, "RPBE against r²SCAN": {"on_each_member's_sign": {"agree": 2, "disagree": 0}, "on_each_pair's_order": {"agree": 1, "disagree": 0}, "mean_difference": -0.65, "mean_absolute_difference_as_percent_of_the_mean_size": 13.3, "mean_absolute_difference_in_changes_between_members_as_percent_of_their_mean_size": 7.6}}}, {"quantity": "the excess volume, in Å³/Å²", "methods_and_checks": ["DFT at 0 K in the DFT code, on the lowest form that a search with potentials found, but for any that was set aside. r²SCAN relaxed it, and PBEsol and RPBE are single points, scaled to their own bulk volumes. The parted faces keep the boundary's repeat, with no larger reconstruction, and may keep part of the boundary. This sort missed its lab check, of clean boundaries in metals. The median of three of our higher-energy boundaries stood for a polycrystal. The energies were measured hot, and ours are at 0 K. Works of separation are unchecked."], "members": [{"member": "Mo", "note": "With all its atoms free, the cleaved cell's thin grains or its second boundary changed, and r²SCAN's work of separation was 4.48 J/m². So the half of it around that boundary was held, which can leave the work a few per cent high.", "r²SCAN": 0.29}, {"member": "W", "r²SCAN": 0.35}]}]}